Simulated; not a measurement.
{"material": "NiZn with In on 2 of 10 Zn sites", "family": "alloyed compounds of solder joints and wire bonds", "design": {"compound": "NiZn", "pad_additive": "none", "pad_percent": 10, "solder_additive": "In", "solder_percent": 20}, "formula": "Ni5Zn4In", "started_from": "a measured structure of the plain compound (Metallwirtschaft, Metallwissenschaft, Metalltechnik 15, 655, 1936; Crystallography Open Database 1538139)", "space_group_of_that_start": "P4/mmm", "method": "r²SCAN, at 0 K, with the cell and atoms relaxed and without spin–orbit coupling", "check_against_measurements": {"summary": "For plain compounds the change of volume passed its check against diffraction, where differences between two missed by 1.6 percentage points (root mean square, 106 crystals), or 2.1 for those of Fe and Co (19). So did an additive's effect on it in alloys without Fe or Co, missing by 0.8 in 10 series. The heat was compared with calorimetry on 52 crystals, and on 11 additions, whose effects it missed by 3.7 kJ for each mole of atoms, against a bar of 2.5, and the energy above rivals is unchecked.", "properties": {"change of volume": {"bar": "missed, with an error in an additive's effect of 1.01 percentage points in alloys with Fe or Co, the only ones that missed, against a bar of 1 and 1.7 for predicting no change", "least_change_taken_as_resolved": "2.2 percentage points"}, "heat of reaction": {"bar": "missed, with an error in a change of 11 kJ for each mole of atoms, against a bar of 8 and 27 for predicting no change", "least_change_taken_as_resolved": "11.1 kJ/mol of atoms"}}}, "warnings": "The compound is in the lowest of the ordered structures that were tried, which isn't always the one that is known, and it may form only when hot or under pressure. Most measured compounds of Cu, Ni, Fe and Co give out more heat than is calculated, so a positive heat needn't mean that one doesn't form. The rivals are the elements and a list of binary compounds, calculated in the same way, with no solid solutions or ternary compounds. Phonons aren't tested.", "volume_change_on_forming_from_the_solid_elements_percent": -9.93, "heat_of_formation_kJ_per_mole_of_atoms": -19.62, "energy_above_its_rivals_kJ_per_mole_of_atoms": 4.26, "rivals_lowest_mixture_by_shares_of_the_atoms": {"NiIn": 0.2, "NiZn": 0.8}, "largest_move_of_an_atom_on_relaxing_angstrom": 0.09, "largest_strain_of_the_cells_shape_percent": 3.0, "passes_the_test_of_stability": true, "test_of_stability": "On relaxing, no atom moves by over 0.6 Å and the cell's shape strains by at most 12%. The crystal also lies at most 5 kJ for each mole of atoms above its rivals, or, if the compound without additives already lies above its own rivals, at most 5 kJ more than that.", "volume_cubic_angstrom_per_atom": 12.301, "density_g_per_cm3": 9.042, "structure_before_relaxing": {"cell_angstrom": [[6.1697, 0.0, 0.0], [0.0, 6.1697, 0.0], [0.0, 0.0, 3.22]], "symbols": ["Ni", "In", "Ni", "Zn", "Ni", "Zn", "Ni", "Zn", "Ni", "Zn"], "fractional_positions": [[0.8, 0.4, 0.0], [0.5, 0.5, 0.5], [0.6, 0.8, 0.0], [0.3, 0.9, 0.5], [0.4, 0.2, 0.0], [0.1, 0.3, 0.5], [0.2, 0.6, 0.0], [0.9, 0.7, 0.5], [0.0, 0.0, 0.0], [0.7, 0.1, 0.5]]}, "structure_after_relaxing": {"cell_angstrom": [[6.0877, 0.0, 0.0], [0.0, 6.0877, 0.0], [0.0, 0.0, 3.3193]], "symbols": ["Ni", "In", "Ni", "Zn", "Ni", "Zn", "Ni", "Zn", "Ni", "Zn"], "fractional_positions": [[0.81377, 0.39601, 0.0], [0.5, 0.5, 0.5], [0.60399, 0.81377, 0.0], [0.29437, 0.90437, 0.5], [0.39601, 0.18623, 0.0], [0.09563, 0.29437, 0.5], [0.18623, 0.60399, 0.0], [0.90437, 0.70563, 0.5], [-0.0, -0.0, 0.0], [0.70563, 0.09563, 0.5]]}, "additives_sites": "One ordered arrangement, the lowest that the learned potential PET-MAD found on relaxing candidates. It also gave the starting volume.", "unused_percentage": "Where the design's additive is \"none\", nothing is added, and the percentage beside it has no effect.", "run_times": ["search of arrangements with the learned potential PET-MAD (20 atoms): 24 s on 16 vCPUs (AMD EPYC).", "r²SCAN relaxation of the cell, 2 runs (10 atoms): 23 to 79 s each on 16 vCPUs (AMD EPYC).", "r²SCAN bands in the DFT code (10 atoms): 15 s on 16 vCPUs (Intel Xeon)."]}